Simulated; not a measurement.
{"series": "Li in the voids of amorphous Ti–Si–N with 43 to 50% N", "what_changes": "the share of Si", "about": "These values are gathered from the members' own records, and the series may have further members that aren't given here. A pair of members is compared in the methods that have both. The methods disagree on it if two put it in opposite orders, each by more than any stated margin, and it's otherwise too close to tell if one is within that margin. Signs are counted likewise. A percentage is null where the mean size is within the margin. Agreement between methods doesn't show that they're right.", "quantities": [{"quantity": "the mean solution energy of an extra atom that was put into a void, against its element, in eV", "methods_and_checks": ["Plane-wave PAW DFT, on paths that a learned potential proposed, in cells of 100 to 120 atoms that learned potentials quenched. The other methods are single points on them, and PBEsol's and RPBE's are scaled to their own volumes. This missed its check. It rests on three loose measurements of Cu's activation energy, with a mark of 25% on average. The last probably includes the energy of solution, and our mean top over the element is 58% under it. We found no value that we could use for amorphous Ta–N, Ta–Si–N, Ti–Si–N, W–N or a carbide. In 32 scored cases in metallic glasses the same barrier was on average 53% off, and too low in all. So these single hops' barriers and rates shouldn't be taken for those of long-range diffusion. No solution energy was checked. Sites differ, so in nitrides and carbides a case's mean solution energy has a standard error of about 0.24 eV (34% of its typical size), and its mean barrier one of 0.23 eV (18%). In other hosts those are 0.16 eV (26%) and 0.18 eV (16%)."], "members": [{"member": "amorphous TiN", "note": "Its record has doubts on 3 of 4 places.", "PBEsol": -0.63, "RPBE": -0.33}, {"member": "amorphous Ti₄₂Si₈N₅₀", "note": "Its record has doubts on 1 of 6 places.", "r²SCAN": -1.03, "PBEsol": -1.1, "RPBE": -0.84}, {"member": "amorphous Ti₃₅Si₂₂N₄₃"}]}, {"quantity": "the mean barrier of the lowest single hop that was found from where it came to rest, in eV", "methods_and_checks": ["Plane-wave PAW DFT, on paths that a learned potential proposed, in cells of 100 to 120 atoms that learned potentials quenched. The other methods are single points on them, and PBEsol's and RPBE's are scaled to their own volumes. This missed its check. It rests on three loose measurements of Cu's activation energy, with a mark of 25% on average. The last probably includes the energy of solution, and our mean top over the element is 58% under it. We found no value that we could use for amorphous Ta–N, Ta–Si–N, Ti–Si–N, W–N or a carbide. In 32 scored cases in metallic glasses the same barrier was on average 53% off, and too low in all. So these single hops' barriers and rates shouldn't be taken for those of long-range diffusion. No solution energy was checked. Sites differ, so in nitrides and carbides a case's mean solution energy has a standard error of about 0.24 eV (34% of its typical size), and its mean barrier one of 0.23 eV (18%). In other hosts those are 0.16 eV (26%) and 0.18 eV (16%)."], "members": [{"member": "amorphous TiN", "note": "Its record has doubts on 3 of 4 places.", "r²SCAN": 1.07, "PBEsol": 1.06, "RPBE": 0.99}, {"member": "amorphous Ti₄₂Si₈N₅₀", "note": "Its record has doubts on 1 of 6 places.", "r²SCAN": 1.31, "PBEsol": 1.3, "RPBE": 1.15}, {"member": "amorphous Ti₃₅Si₂₂N₄₃"}]}, {"quantity": "the mean energy at that hop's top, against the guest's element, in eV", "methods_and_checks": ["Plane-wave PAW DFT, on paths that a learned potential proposed, in cells of 100 to 120 atoms that learned potentials quenched. The other methods are single points on them, and PBEsol's and RPBE's are scaled to their own volumes. This missed its check. It rests on three loose measurements of Cu's activation energy, with a mark of 25% on average. The last probably includes the energy of solution, and our mean top over the element is 58% under it. We found no value that we could use for amorphous Ta–N, Ta–Si–N, Ti–Si–N, W–N or a carbide. In 32 scored cases in metallic glasses the same barrier was on average 53% off, and too low in all. So these single hops' barriers and rates shouldn't be taken for those of long-range diffusion. No solution energy was checked. Sites differ, so in nitrides and carbides a case's mean solution energy has a standard error of about 0.24 eV (34% of its typical size), and its mean barrier one of 0.23 eV (18%). In other hosts those are 0.16 eV (26%) and 0.18 eV (16%)."], "members": [{"member": "amorphous TiN", "note": "Its record has doubts on 3 of 4 places.", "r²SCAN": 0.64, "PBEsol": 0.44, "RPBE": 0.66}, {"member": "amorphous Ti₄₂Si₈N₅₀", "note": "Its record has doubts on 1 of 6 places.", "r²SCAN": 0.28, "PBEsol": 0.19, "RPBE": 0.31}, {"member": "amorphous Ti₃₅Si₂₂N₄₃"}]}]}